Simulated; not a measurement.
{"film": "silicon-rich hydrogenated amorphous silicon nitride (SiN:H) with 13% H", "guest": "Ag", "charge": "+1", "method": "Plane-wave PAW DFT in our DFT code, at Γ, in fixed periodic cells with one added atom of the guest. Many starts were proposed by a learned potential, and r²SCAN found every structure here, with a cutoff of 330 eV, coarse grids and a held total spin. Energies are single points at those structures, with a free spin and the program's search for lower electronic states, in r²SCAN, r²SCAN+rVV10 and PBEsol at 570 eV, and in HSE06 and DD-PBE0 at 510 eV. (The cutoffs are smooth, and the program's warnings quote their upper ends, 10% higher.) Another method may prefer another site, spin or path than r²SCAN's. DD-PBE0 is PBE0 with 1/ε∞ of exact exchange, here 0.25. A full shell with a wide gap was tested for a magnetic state only in r²SCAN. There is no spin–orbit coupling, and no thermal or zero-point term. A cell's highest filled and lowest empty Kohn–Sham levels are given where they lie at the guest, shifted for its images, which can put them outside the gap.", "cells": "The film is modelled by 5 periodic cells, with no surface, which were chosen from 12 for a low energy and a wide gap. Each was built from chosen groups, with no dangling bond, by Wooten, Winer and Weaire's bond switching on our own rough springs, at a chosen 2.6 g/cm³, so its chemistry is assumed, and a deposited film has more defects. The learned potential PET-MAD-S 1.6 then relaxed each, with or without a brief anneal, and kept whichever of 50 or more local disturbances lowered it, and r²SCAN+rVV10 relaxed it to zero stress. This record uses 2 of them.", "check_against_measurements": "This film and charge haven't been checked. In the method's main check, which it missed, singly charged ions' barriers in SiO₂ and As₂Se₃ were about a quarter too low. Six looser comparisons were from 56% too low to 31% too high, and four disputed or doubtful measurements were missed by factors of 2 to 9.", "known_errors": "Cells' barriers scatter by a median 21% of their mean. A missed chain leaves a barrier too high, and a missed site too low. Searched twice as hard from another seed, 11 barriers under 2.8 eV moved by a mean of 7% (37% at worst). Higher ones are usually too high: 11 moved by a mean of 12% (39% at worst), mostly downwards. The RPA, at r²SCAN's structures, differed from 113 full shells' barriers by a mean of 4%, and VASP's r²SCAN from 14 barriers by 1%. In cells four times as large, 9 barriers at charge +1 moved by a mean of 1.4%, and 3 other saddles weren't found again. Real films have rarer and deeper traps, and other defects, than a few small cells do.", "film_alone": {"atoms_in_a_cell": {"Si": 52, "N": 56, "H": 16}, "density_g_per_cm3": 2.63, "r²SCAN_permittivity_at_Γ_as_a_median_of_three_cells": {"static": 7.06, "optical": 4.07}, "gap_at_Γ_eV": {"r²SCAN": 2.62, "r²SCAN+rVV10": 2.59, "PBEsol": 2.21, "HSE06": 3.29, "DD-PBE0": 4.03}, "flaws_summed_over_these_cells": {"Si with 3 bonds": 2}}, "definitions": "A cell's barrier is the highest top on the lowest chain of hops found that takes the guest from its lowest site to a site at least 10 Å away, and counts from the lowest site. The search, in r²SCAN, pulled the guest from the low sites in many directions, ran elastic bands between some of them, converged the saddles that mattered, and relaxed to both sides of each. The other methods were run only at the first site and r²SCAN's one or two highest tops, so they can miss their own highest. It's that atom's own barrier, with no field and no other defect. The charge is the whole cell's, and the barrier has no correction for its images. The film's strain energy is that of its atoms as they stand, with the guest taken away, over the untouched film. Its lasting change compares the last site with the first, each emptied and relaxed. Two of the film's atoms count as bonded up to 0.33 Å over their covalent radii's sum, unless both are Si, Ge, B or P and they share two or more N, O or C neighbours. A bond is listed as broken or made only if their distance also changes by over 0.5 Å, and a metal's contacts with metals, Si or Ge aren't listed.", "this_charge's_mean_energy_over_the_stablest_at_mid-gap_eV": {"r²SCAN": 0.39, "HSE06": 0.02}, "mean_barrier_eV": {"r²SCAN": 1.94, "r²SCAN+rVV10": 1.93, "PBEsol": 1.6, "HSE06": 1.95, "DD-PBE0": 1.95}, "methods_spread_percent_of_r²SCAN's": 18, "methods_agree_on_the_cells'_order": true, "rates": {"about": "log₁₀ of the rate a second of such a move, from each method's mean barrier, with an assumed prefactor of 10¹³ a second, no field, and the film and the charge unchanged. An error of 0.2 eV is 1.5 powers of ten at 400 °C.", "100 °C": {"r²SCAN": -13.2, "r²SCAN+rVV10": -13.1, "PBEsol": -8.6, "HSE06": -13.3, "DD-PBE0": -13.3, "r²SCAN's_slowest_and_fastest_cells": [-23.4, -3.0]}, "400 °C": {"r²SCAN": -1.5, "r²SCAN+rVV10": -1.4, "PBEsol": 1.0, "HSE06": -1.6, "DD-PBE0": -1.6, "r²SCAN's_slowest_and_fastest_cells": [-7.2, 4.1]}}, "by_cell": {"cell 1": {"search": "15 paths that a learned potential proposed, 280 pulls and 13 bands met 60 sites and 31 converged saddles, in 11,265 force calls, of which the last 3,933 gained little or nothing.", "barrier_eV": {"r²SCAN": 1.19, "r²SCAN+rVV10": 1.18, "PBEsol": 1.01, "HSE06": 1.18, "DD-PBE0": 1.19, "RPA on r²SCAN's orbitals, at Γ only, with a screening cutoff of 400 eV": 1.17}, "r²SCAN": {"lowest_site": {"film's_bonds_changed": "none", "neighbours_Å": "H 1.90, H 2.20, N 2.32, N 2.71", "cell's_moment_μB": 0, "film's_strain_energy_eV": 0.23, "atoms_within_3.6_Å_of_the_guest_xyz": "H 1.35 -1.19 -0.62; H 1.14 1.21 -1.45; N -2.29 0.36 -0.04; N -0.53 -0.14 2.65; N 0.91 2.49 0.81; N 2.07 0.08 1.94; Si 0.86 -2.62 -0.91; Si -2.23 2.06 -0.39; Si 1.52 2.54 -0.85; Si 0.97 -0.97 2.77; N -0.69 -3.00 -0.30; Si -2.87 -0.62 -1.33; N 0.99 -2.49 1.92; Si -0.77 3.04 1.06; H 2.93 -0.32 1.58; Si 1.96 1.82 2.06; N -1.46 2.58 -1.81; Si -0.49 -3.28 1.41"}, "highest_top": {"distance_from_the_lowest_site_Å": 10.7, "film's_bonds_changed_since_then": "none", "neighbours_Å": "H 2.01, N 2.30, N 2.60, N 2.64, N 2.65, Si 2.77", "cell's_moment_μB": 0, "film's_strain_energy_eV": 0.44, "atoms_within_3.6_Å_of_the_guest_xyz": "H 1.72 1.03 -0.11; N -1.42 -0.67 -1.68; Si 2.31 0.04 0.90; N -1.47 1.96 -0.85; N -0.56 0.94 2.40; N 2.22 -1.44 -0.07; Si -2.48 0.48 -0.94; N -2.67 -0.32 0.67; Si 0.85 -0.19 2.63; N 1.46 0.12 -2.58; Si -0.29 -0.04 -2.98; Si -2.23 0.73 1.99; Si 2.45 -1.02 -1.75; Si -1.55 -2.46 -1.38; Si -1.75 3.03 0.57"}, "hops": [{"top_eV": 0.37, "neighbours_at_the_top_Å": "H 1.83, H 1.94, N 2.42", "next_site_eV": 0.05, "neighbours_there_Å": "H 2.10, N 2.53, N 2.55, N 2.64", "guest_moves_Å": 3.5, "film's_largest_move_Å": 0.4, "lesser_sites_passed": 1}, {"top_eV": 1.07, "neighbours_at_the_top_Å": "H 1.93, N 2.26, N 2.56, Si 2.80", "next_site_eV": 0.09, "neighbours_there_Å": "H 1.99, N 2.47, N 2.74", "guest_moves_Å": 5.7, "film's_largest_move_Å": 1.4, "lesser_sites_passed": 2}, {"top_eV": 0.89, "neighbours_at_the_top_Å": "N 2.71, N 2.76, Si 2.99", "next_site_eV": 0.05, "neighbours_there_Å": "H 1.91, N 2.47, N 2.51", "guest_moves_Å": 8.6, "film's_largest_move_Å": 1.6, "lesser_sites_passed": 4}, {"top_eV": 1.19, "neighbours_at_the_top_Å": "H 2.01, N 2.30, N 2.60, N 2.64, N 2.65, Si 2.77", "next_site_eV": 0.88, "neighbours_there_Å": "N 2.35, N 2.39, N 2.54, N 2.62, Si 2.66, Si 2.68, Si 2.71", "guest_moves_Å": 6.1, "film's_largest_move_Å": 0.1, "lesser_sites_passed": 1}], "film's_bonds_changed_at_the_end": "none", "lasting_change_in_the_film_eV": 0.0}}, "cell 2": {"search": "16 paths that a learned potential proposed, 504 pulls and 12 bands met 78 sites and 38 converged saddles, in 16,950 force calls, of which the last 7,228 gained little or nothing.", "barrier_eV": {"r²SCAN": 2.69, "r²SCAN+rVV10": 2.68, "PBEsol": 2.19, "HSE06": 2.71, "DD-PBE0": 2.71}, "r²SCAN": {"lowest_site": {"film's_bonds_changed": "none", "neighbours_Å": "H 1.90, H 1.91, N 2.37", "cell's_moment_μB": 0, "film's_strain_energy_eV": 0.4, "atoms_within_3.6_Å_of_the_guest_xyz": "H 0.89 0.05 -1.67; H -0.08 -1.85 0.48; N -1.10 0.99 1.85; H -2.01 0.99 1.38; H 0.72 2.58 -0.31; N -0.18 2.86 0.07; Si 0.70 -2.30 1.74; H 2.81 -0.67 -0.69; H -2.49 -1.80 0.64; N 2.24 -1.47 1.68; Si -0.43 2.62 1.72; Si 1.55 -0.30 -3.02"}, "highest_top": {"distance_from_the_lowest_site_Å": 6.0, "film's_bonds_changed_since_then": "none", "neighbours_Å": "N 2.25, N 2.26, Si 2.32, Si 2.36, Si 2.36, N 2.54, N 2.67", "cell's_moment_μB": 0, "film's_strain_energy_eV": 1.95, "atoms_within_3.6_Å_of_the_guest_xyz": "N 0.03 2.02 -1.00; N -2.19 -0.46 0.32; Si -1.27 -1.94 0.07; Si 1.77 1.40 -0.68; Si 1.42 -1.64 -0.93; N -0.35 -0.01 2.51; Si -1.88 0.36 1.82; N 2.25 -0.16 -1.43; Si -0.95 2.88 0.22; Si 0.19 -1.68 2.60; N -1.84 2.04 1.52; N -0.97 -2.55 1.64; Si 2.68 1.16 1.67; N 2.26 -2.64 0.16"}, "hops": [{"top_eV": 0.55, "neighbours_at_the_top_Å": "H 2.15, N 2.41", "next_site_eV": 0.27, "neighbours_there_Å": "N 2.27, N 2.44, N 2.49, N 2.69", "guest_moves_Å": 3.3, "film's_largest_move_Å": 1.7, "lesser_sites_passed": 1}, {"top_eV": 1.62, "neighbours_at_the_top_Å": "N 2.21, N 2.22, Si 2.32, N 2.41, Si 2.46, N 2.69", "next_site_eV": 0.33, "neighbours_there_Å": "Si 2.44, Si 2.50, N 2.58, N 2.62, N 2.67, Si 2.93", "guest_moves_Å": 4.4, "film's_largest_move_Å": 1.7}, {"top_eV": 2.69, "neighbours_at_the_top_Å": "N 2.25, N 2.26, Si 2.32, Si 2.36, Si 2.36, N 2.54, N 2.67", "next_site_eV": 1.39, "neighbours_there_Å": "N 2.18, Si 2.28, Si 2.35, Si 2.84, Si 3.10", "guest_moves_Å": 4.1, "film's_largest_move_Å": 0.6}, {"top_eV": 1.71, "neighbours_at_the_top_Å": "Si 2.26, Si 2.32, N 2.36, N 2.45, Si 2.58, Si 2.60, N 2.66", "next_site_eV": 0.0, "neighbours_there_Å": "H 1.90, H 1.91, N 2.37", "guest_moves_Å": 5.5, "film's_largest_move_Å": 0.5, "lesser_sites_passed": 1}], "film's_bonds_changed_at_the_end": "none", "lasting_change_in_the_film_eV": 0.0}}}, "doubts": ["Some of these results are doubtful; see the notes after them."], "notes_on_the_results": {"doubts": ["In cell 2 a clearly lower chain goes 9.5 Å, so the barrier depends much on the distance that is asked."]}, "run_times": ["further relaxations at one charge, in r²SCAN at the searches' cutoff, in our DFT code, 2 runs (125 atoms): 62 to 75 s each on one H100.", "a stretch of the search for hops, in r²SCAN at the searches' cutoff, in our DFT code, 5 runs (125 atoms): 348 to 730 s each on one H100.", "searches for saddles and their ends with a learned potential, and not DFT, 4 runs (125 atoms): 152 to 413 s each on one shared H100.", "saddles from proposed paths, in r²SCAN at the searches' cutoff, in our DFT code, 2 runs (125 atoms): 169 to 197 s each on one H100.", "bands that could complete a lower chain, in r²SCAN at the searches' cutoff, in our DFT code, 2 runs (125 atoms): 38 to 43 s each on one H100.", "single points in r²SCAN, with the search for lower states, in our DFT code, 6 runs (124 to 125 atoms): 96 to 570 s each on 8 vCPUs (AMD EPYC 9755).", "single points in r²SCAN, then r²SCAN+rVV10, then PBEsol, with the search for lower states, in our DFT code, 5 runs (125 atoms): 118 to 154 s each on 8 vCPUs (AMD EPYC 9755).", "single points in HSE06, then DD-PBE0, with the search for lower states, in our DFT code, 5 runs (125 atoms): 15 to 20 s each on one H100.", "relaxations of the film with the guest taken out, in r²SCAN at the searches' cutoff, in our DFT code, 2 runs (124 atoms): 166 to 199 s each on 4 vCPUs (AMD EPYC 9755).", "single point with r²SCAN, then the RPA, in our DFT code, 3 runs (125 atoms): 43 to 44 s each on one H100."]}